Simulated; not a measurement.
{"formula": "RaAt2", "space_group": "Fm-3m", "property": "band gap", "method": {"name": "HSE06, without phonons or spin–orbit coupling, but for the values that name the coupling", "program": "dft", "known_error": "We have no test against measurement on compounds of At, and in our tests on ten ionic halides to which it gave 4 to 6 eV, HSE06 was 1.1 to 2.6 eV narrower than the measured band gap."}, "notes": ["The change that spin–orbit coupling makes to the gap is from HSE06 made self-consistent with it.", "The remaining notes are on the crystal's structure and ground state.", "Nearly all the compounds of At and Ra from which the hull is built are copies of like elements' compounds, so a missing competing phase is likelier than usual.", "Spin–orbit coupling, left out unless a result names it, is strong in At. In our r²SCAN tests it raised four astatides' formation energies by 0.2 eV per At atom, lowered KAtF₄'s by as much, and narrowed the astatides' gaps by up to 0.9 eV."], "caution": "The crystal's structure or ground state is in some doubt; see the notes after the results.", "structure": {"cell": {"a": 8.629}, "sites": [["Ra", "4a", 0, 0, 0], ["At", "8c", 0.25, 0.25, 0.25]], "relaxed_in": "r²SCAN+rVV10", "starting_structure": "a guess, made by putting other elements into another crystal's structure, with its cell estimated from like compounds, by learned potentials and a fit to DFT's volumes"}, "values": {"band_gap_eV": 3.42, "gap_type": "indirect", "valence_top_at": "X", "conduction_bottom_at": "Γ", "least_direct_gap_eV": 3.74, "least_direct_gap_at": "Γ", "band_gap_with_spin_orbit_eV": 2.77, "gap_type_with_spin_orbit": "direct, or nearly so", "least_direct_gap_with_spin_orbit_eV": 2.77}, "ground_state": {"method": "r²SCAN+rVV10", "program": "dft", "energy_above_hull_meV_per_atom": 39, "band_gap_eV": 3.07, "band_gap_with_spin_orbit_eV": 2.5, "magnetic_order": "none"}, "notes_on_the_results": {"notes": ["The remaining notes are on the crystal's structure and ground state.", "The crystal lies 39 meV per atom above another structure of this formula, one built by analogy with a form of BaI₂, in space group Pnma."]}, "run_times": {"this_property": ["HSE06 single point with band energies, 2 runs (3 atoms, 3×3×3 k-mesh): 4 s (bands at 2 k-points) and 6 s (bands at 4 k-points) on 16 vCPUs (Intel Xeon).", "HSE06+SOC single point with band energies (3 atoms, 3×3×3 k-mesh, bands at 2 k-points): 72 s on 32 vCPUs (Intel Xeon).", "Together these used 41 vCPU-minutes."]}}